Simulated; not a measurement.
{"formula": "Ca3TeO6", "space_group": "P2_1/c", "property": "point defect", "of": {"defect": "interstitial Ca"}, "method": {"name": "HSE06 supercell at one k-point, with the atoms held where r²SCAN left them after a search in PBEsol, and corrected for its size", "program": "VASP 6.6.1, with our DFT code for the band gap and the permittivities, and pydefect 0.10.1 for the correction", "known_error": "This sort of defect wasn't checked systematically, but donors' levels deeper than 0.1 eV were 0.3 eV from measured ones on average, and anion vacancies' 0.5 eV."}, "notes": ["Charges from +2 to 0 were calculated, in a supercell of 80 atoms whose images lie 11.1 Å apart. There, at one mean-value k-point, away from Γ, VASP relaxed seven defect structures with PBEsol, and then, with r²SCAN, the best at each charge that the defect held. A relaxation stops, often at its first step in the second functional, once it is predicted to gain under 4 meV more in the first or 8 meV in the second, and that gain is counted. One that runs out of steps may have up to 50 meV left. The size correction (after Kumagai and Oba) uses a static permittivity of 11.5 to 17.8 by axis.", "VASP then ran HSE06 on three of the defect's structures and on the perfect cell, with the atoms held. Those are the states that were stable in r²SCAN or might become so, and the hybrid hasn't tested any other charge. The valence-band top is the perfect cell's highest level, moved by r²SCAN's step from its k-point to the true top, and the gap of 5.5 eV is HSE06's by our DFT code. These values leave out spin–orbit coupling, which hardly changes the ground state's gap.", "Only its likeliest places were calculated, so a lower one may have been missed. Only the nearest neighbours are listed, so longer bonds may be left out.", "The remaining notes are on the crystal's structure and ground state.", "The gap in r²SCAN is typically 20 to 30% too narrow, by our tests."], "caution": "Some of these results are doubtful; see the notes after them.", "structure": {"cell": {"a": 5.566, "b": 5.812, "c": 9.742, "beta": 124.55}, "sites": [["Ca", "2a", 0, 0, 0], ["Ca", "4e", 0.2288, 0.0549, 0.745], ["Te", "2d", 0.5, 0, 0.5], ["O", "4e", 0.1689, 0.1784, 0.4505], ["O", "4e", 0.26, 0.7258, 0.43], ["O", "4e", 0.3885, 0.0542, 0.2752]], "relaxed_in": "r²SCAN", "starting_structure": "a calculated one from the Materials Project"}, "values": {"host_band_gap_eV": 5.45, "stable_charges": [2, 0], "further_charges_may_be_stable": true, "transition_levels": [{"charges": "+2/0", "above_valence_band_eV": 3.72, "below_conduction_band_eV": 1.73}]}, "ground_state": {"method": "r²SCAN", "program": "our DFT code", "energy_above_hull_meV_per_atom": 0, "magnetic_order": "none"}, "notes_on_the_results": {"notes": ["As the Fermi level rises through the gap, the defect's charge goes from +2 to 0. (+2/0) lies 3.72 eV above the valence-band top and 1.73 eV below the conduction-band bottom. It takes more than one electron at once (negative U), and there the charge +1 lies 0.33 eV higher. No negative state was found to be stable in the gap.", "Counting from the valence-band top, the study from r²SCAN's energies, in the same gap, has (+2/0) at 3.73 eV.", "At a charge of +2, it has 5 O at 2.12 to 2.40 Å, and one Ca atom has moved 1.1 Å away from it. At a charge of 0, it has 5 O at 2.13 to 2.55 Å, and one Ca atom has moved 1.3 Å away from it.", "No run was made at a negative charge, since the search stops where PBEsol shows no level of the defect's own for more electrons, so such a state isn't ruled out.", "HSE06 often makes so wide a gap too narrow, by a few tenths of an eV or, in the widest, by over 2 eV, so levels may lie further from one edge or both than is given, and one just inside the true gap may be missed.", "Another form of this crystal is 2 meV per atom lower, so this one may be unstable to a distortion that this supercell can't hold."]}, "run_times": {"this_property": ["Our DFT code, r²SCAN single point (20 atoms, 36 k-points): 16 s on 4 vCPUs (AMD EPYC).", "Our DFT code, HSE06 single point with band energies (20 atoms, 24 k-points, bands at 5 k-points): 96 s on 16 vCPUs (AMD EPYC).", "Our DFT code, r²SCAN single point with band energies (20 atoms, 72 k-points, bands at 4 k-points): 18 s on 4 vCPUs (AMD EPYC).", "Our DFT code, r²SCAN DFPT Γ-point phonons, permittivity and Born charges with their ground state (20 atoms, 36 k-points, further k-points of its own for the field's response): 42 s on 16 vCPUs (AMD EPYC).", "pydefect, finite-size charge corrections, 9 runs: 2 to 3 s each on 4 vCPUs, summing to 25 s.", "Its runs, timed or not, include those on the perfect crystal, and the semilocal search for the defect's structures."]}}